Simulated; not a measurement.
{"material": "amorphous Ge₃₉Sb₂₃S₃₈", "nominal_atomic_percent": {"Ge": 39.0, "S": 38.0, "Sb": 23.0}, "how_its_cells_were_made": "A learned potential (a NEP) cooled 6 melts of about 100 atoms (starting temperature 1200 K) at 0.7 K/ps, under 0.3 GPa, and another, PET-MAD, annealed them. VASP, in r²SCAN+rVV10 without spin, then relaxed each glass's atoms and volume at 0 K. The melts were cooled under a load, which was chosen to bring six trial glasses near their measured densities. So fast a quench leaves more disorder than a real glass has, and the composition may really crystallise or unmix.", "cells": 6, "density": {"method": "The volume that VASP's r²SCAN+rVV10 gave after the learned potential's quench.", "known_error": "It was about 4% under the measured density in 32 chalcogenide glasses and films.", "g_per_cm3": 4.37}, "thermal_conductivity": {"method": "Calculated by the harmonic theory of Allen and Feldman, in r²SCAN+rVV10 without spin, by our plane-wave PAW DFT code. That relaxed each cell's atoms again at its volume, to 0.003 eV/Å, and found its force constants by perturbation theory, at 300 eV and Γ. They were interpolated to 4×4×4 wavevectors, with the long-ranged forces of the Born charges. Those forces are left out in cells 1, 3, 4 and 6, and the levels there are smeared by 0.05 eV. A mode's diffusivity sums its couplings to the others by the heat flux, and we gave that sum's delta function a Gaussian's standard deviation of 0.47 to 0.51 meV, which is four spacings of the lower half of the modes. The modes have Bose–Einstein statistics, and the structure is frozen at every temperature. Anharmonicity, the long free paths of sound waves, any electrons' heat and a film's interfaces are left out.", "known_error": "It usually reads low, and it failed its check on changes. For about 35 chalcogenide glasses and films at room temperature, it gave a median of about 0.75 of the measured value, and 0.6 to 1.15 for eight in ten. Most bulk selenides read about 0.7, as did Ge₂Sb₂Te₅, the best-measured film, while one laboratory's films and two Te-rich glasses mostly read high. It followed the changes among bulk Ge–Ga–Se glasses, but among like tellurides it did worse than assuming none. Other temperatures are unchecked, and many such glasses soften or crystallise below 600 K.", "numerical_tests": "In tests on about ten chalcogenide cells, another k-point moved the value at 300 K by up to 4%, and the recommended 500 eV by about 1% at most. Leaving out the Born charges' forces lowered it by 2 to 6%. VASP's force constants, with our own sum, gave 7% more in one cell. Twice the atoms moved GeSe₂'s by −1 ± 3%.", "at_300_k_w_per_m_k": 0.2, "its_standard_error_over_the_cells": 0.004, "by_cell_at_300_k_w_per_m_k": {"1": 0.185, "2": 0.203, "3": 0.211, "4": 0.199, "5": 0.197, "6": 0.205}, "thermal_diffusivity_at_300_k_mm2_per_s": 0.135, "by_temperature_w_per_m_k": {"100 K": 0.174, "150 K": 0.188, "200 K": 0.195, "250 K": 0.198, "300 K": 0.2, "400 K": 0.202, "500 K": 0.203, "600 K": 0.204}, "notes_on_the_results": {"cautions": ["Cell 1: Its response to a field was very uneven, or off by over 10% by the program's estimate, so it was run again without the field."]}}, "minimum_thermal_conductivity": {"method": "Cahill and Pohl's formula, for comparison, with the speeds of sound from Voigt's averages of VASP's r²SCAN+rVV10 elastic constants. For those a learned potential proposed how the ions follow a strain.", "known_error": "It reads high. For about 35 chalcogenides, the value at 300 K was a median 1.3 times the measured one, and 1.1 to 2.1 for eight in ten. Such cells' Young's moduli average about 14% under the measured ones, so the speeds are probably a little low.", "longitudinal_and_transverse_speeds_km_per_s": [3.19, 1.8], "at_300_k_w_per_m_k": 0.42, "at_high_temperature_w_per_m_k": 0.43}, "thermodynamics": {"method": "Our harmonic sums over the same r²SCAN+rVV10 modes of our DFT code, at constant volume.", "known_error": "They weren't checked against measurements. They leave out anharmonicity, expansion, the glass transition and the configurational entropy.", "heat_capacity_j_per_g_k": {"100 K": 0.226, "150 K": 0.281, "200 K": 0.311, "250 K": 0.327, "300 K": 0.338, "400 K": 0.349, "500 K": 0.354, "600 K": 0.357}, "vibrational_entropy_at_300_k_j_per_k_and_mole_of_atoms": 36.0, "zero_point_energy_mev_per_atom": 32.5}, "vibrations": {"method": "Our sums over the same harmonic r²SCAN+rVV10 modes and Allen–Feldman diffusivities of our DFT code, with the cells pooled. A participation ratio is 1 where all atoms share a mode's energy equally.", "known_error": "They weren't checked against measurements. In four cells of various glasses, VASP's wavenumbers agreed within about 5 cm⁻¹ (root mean square). So small a cell describes the lowest band poorly, and overstates a localised mode's participation ratio.", "columns": ["per cent of the modes", "their mean diffusivity in mm²/s", "per cent of the conductivity at 300 K", "their mean participation ratio at Γ", "per cent of the infrared intensity at Γ, by the Born charges of cells 2 and 5"], "by_wavenumber_per_cm": {"0 to 50": [9.7, 0.402, 31.1, 0.36, 1.5], "50 to 100": [21.8, 0.227, 39.1, 0.44, 5.7], "100 to 150": [18.8, 0.122, 17.8, 0.35, 9.5], "150 to 200": [13.6, 0.057, 5.8, 0.22, 8.5], "200 to 250": [9.6, 0.027, 1.9, 0.11, 6.7], "250 to 300": [8.2, 0.025, 1.4, 0.09, 17.0], "300 to 350": [9.7, 0.029, 1.8, 0.09, 27.5], "350 to 400": [7.7, 0.022, 1.0, 0.08, 21.5], "400 to 450": [1.0, 0.006, 0.0, 0.04, 2.1]}}, "run_times": ["r²SCAN+rVV10 relaxation, perturbation theory with a field and Allen–Feldman sums in our DFT code, 3 runs (97 to 103 atoms): 608 to 791 s each on 16 vCPUs (AMD EPYC).", "r²SCAN+rVV10 relaxation, perturbation theory and Allen–Feldman sums in our DFT code, 4 runs (97 to 103 atoms): 507 to 668 s each on 16 vCPUs (AMD EPYC)."]}